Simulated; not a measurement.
{"material": "VAu₂ on AlGaAs₂(110)", "family": "metallic compounds on III–V and II–VI semiconductors", "design": {"semiconductor": "AlGaAs2", "face": "(110)", "contact": "VAu2"}, "name": "VAu₂ on AlGaAs₂(110)", "semiconductor": "AlGaAs2", "semiconductor_face": "(110)", "contact": "VAu2", "contact_structure": "relaxed from COD 1510476", "contact_space_group": "Cmcm", "spin": "none, so any magnetic order is left out", "terminating_element": null, "segregated_element": null, "method": "Periodic cells of alternating semiconductor and contact, each with two interfaces and its own orientation of the contact, which takes the strain. The learned potential PET-MAD chose each cell's endings and arrangement. Our DFT code then relaxed all but the semiconductor's middle in r²SCAN (PAW, 480 eV). A barrier joins r²SCAN's Fermi level to the bulk's HSE06 band edges through the electrostatic potential in that middle, with spin–orbit coupling in the valence edge. It and the interface energy are means of the cell's two interfaces. The interface energy is against the bulk semiconductor and the strained contact, whose strain energy is the learned potential's, at the chemical potentials given, which are in the middle of any range that is left free, and against the pure element for any added atoms. That with no reservoir has each cell at the potentials that favour it least, of those that the two crystals allow with the difference between the two mixed elements held as given. A relaxation has settled once its forces are under 0.12 eV/Å and the next step promises under 0.03 eV, or once they are under 0.35 eV/Å and two steps have gained under 0.03 eV.", "check_against_measurements": {"summary": "This method failed its comparison with measurements on such contacts. Against 47 published barriers of cleanly laid contacts on III–V crystals, nearly all pure metals and two on an antimony-covered face, it was 0.30 eV off (root mean square), and 0.19 eV too low on average. The difference between two contacts on one crystal was 0.22 eV off, which is worse than the 0.17 eV of predicting none, though the difference between two semiconductors under one metal did beat that. These compounds, the ordered alloys and interface energies are unchecked. So these values are this method's, and aren't known to be a real contact's.", "properties": {}}, "notes": ["arsenic's chemical potential is against its layers as r²SCAN relaxed them, which lie much further apart than in grey arsenic", "every interface is clean and at 0 K; the search lets the outer 3 to 4 Å of each crystal mix, which for a reactive metal can take up most or all of the contact, as that may be only 11 Å thick", "the search is short and can miss the lowest arrangement, and the barriers have no image lowering or band bending", "the k-mesh is shifted to leave out the zone's centre, so states at a band's very edge aren't sampled; a negative barrier means that the Fermi level lies in the band, and its size is rough", "VASP supplied the band edges' small steps from the k-mesh to the true extrema, and the spin–orbit shift", "the two mixed elements' chemical potentials differ as the energies of formation of AlAs and GaAs do, or as nearly as the contact allows", "AlGaAs₂ is an ordered crystal, which stands for the alloy with equal parts", "a parent compound's calculated gap is 0.2 to 0.4 eV too narrow, so this crystal's is probably narrower than the real alloy's"], "caution": "Some of these results are doubtful; see the notes after them.", "electron_barrier_eV": 1.01, "hole_barrier_eV": 0.73, "hse06_band_gap_eV": 1.74, "interface_energy_J_per_m2": 0.86, "interface_energy_with_no_reservoir_J_per_m2": 0.92, "values_are": "means over the cells", "cells_without_a_result": 1, "barrier_standard_error_eV": 0.08, "barrier_standard_error_is": "from the 0.14 eV by which such a contact's cells usually scatter", "chemical_potentials_against_the_elements_eV": {"Al": -0.79, "Ga": -0.45, "As": -0.45, "V": 0.02, "Au": 0.02}, "cells": [{"contact_face": "(311)", "contact_strains_percent": [4.3, -1.4], "area_angstrom2": 91.0, "formula": "Al30As52Au49Ga24V21", "electron_barrier_eV": 0.99, "hole_barrier_eV": 0.75, "interface_energy_J_per_m2": 0.76, "rough_electron_barriers_at_the_semiconductors_upper_and_lower_faces_from_the_field_in_its_middle_eV": [0.83, 1.15], "k_mesh": [4, 2, 1], "largest_force_eV_per_angstrom": 0.108, "relaxation_settled": true, "thickest_mixed_layer_angstrom": 1.4, "contact_atoms": 70, "contact_atoms_over_3.6_angstrom_from_the_semiconductors": 40, "structure_from_the_learned_potential": {"lattice_angstrom": [[4.015, 5.667, 0.0], [-12.044, 5.667, 0.0], [4.209, -3.862, 39.565]], "species": ["V", "V", "V", "Au", "Au", "Au", "Au", "V", "Au", "Au", "Au", "V", "Au", "Au", "Au", "Au", "Au", "V", "Au", "Al", "Au", "Au", "Au", "Au", "Al", "Al", "Al", "Al", "As", "As", "As", "As", "As", "As", "As", "As", "Ga", "Ga", "Ga", "Ga", "Al", "Al", "Al", "Al", "As", "As", "As", "As", "Ga", "As", "Ga", "As", "Ga", "As", "Ga", "As", "Al", "Al", "Al", "Al", "As", "As", "As", "As", "Ga", "As", "Ga", "As", "Ga", "As", "Ga", "As", "Al", "Al", "Al", "Al", "As", "As", "As", "As", "Ga", "As", "Ga", "As", "Ga", "As", "Ga", "As", "Al", "Al", "Al", "Al", "As", "As", "As", "As", "Ga", "As", "Ga", "As", "Ga", "As", "Ga", "As", "As", "As", "As", "As", "Al", "Al", "Al", "Al", "Ga", "Ga", "Ga", "Ga", "As", "As", "As", "As", "As", "Al", "As", "As", "As", "Al", "Al", "Al", "Au", "Au", "V", "V", "Au", "V", "Au", "Al", "Au", "V", "Au", "Au", "Au", "Au", "Au", "V", "Au", "Au", "Au", "Au", "Au", "Au", "V", "V", "V", "V", "Au", "Au", "Au", "Au", "Au", "Au", "Au", "Au", "V", "V", "V", "V", "Au", "Au", "Au", "Au", "Au", "Au", "Au", "Au", "V", "V"], "cartesian_positions_angstrom": [[-8.73, 8.856, -17.117], [-2.824, 5.976, -16.586], [2.734, 6.271, -17.004], [-2.086, 3.298, -16.816], [-8.468, 6.177, -16.767], [-3.358, 9.199, -16.628], [-5.636, 6.596, -16.387], [-11.39, 6.658, -16.531], [-6.2, 9.52, -16.43], [0.026, 6.828, -16.405], [0.789, 3.992, -16.279], [-4.649, 4.006, -16.282], [-8.636, 10.429, -14.905], [-9.596, 7.868, -14.738], [-1.359, 4.986, -14.512], [-1.021, 2.021, -14.546], [-1.969, 7.834, -14.549], [-3.53, 3.375, -14.492], [-6.848, 7.473, -14.006], [-4.541, 8.376, -14.546], [-8.508, 5.201, -14.232], [-4.268, 5.881, -14.088], [0.717, 6.537, -13.513], [-11.036, 6.24, -13.196], [-10.109, 8.478, -12.238], [-1.976, 2.768, -12.169], [-1.982, 8.504, -12.14], [-6.081, 8.467, -11.892], [0.012, 4.355, -12.153], [-8.067, 9.906, -11.993], [-4.014, 4.301, -12.055], [-8.056, 4.19, -11.992], [-10.054, 7.131, -10.093], [-1.978, 7.102, -10.105], [-6.03, 7.011, -9.972], [-2.009, 1.46, -10.057], [0.017, 5.661, -10.055], [-8.055, 11.366, -9.998], [-3.969, 5.685, -10.003], [-8.086, 5.677, -10.008], [-2.007, 8.49, -8.058], [-6.033, 8.494, -8.015], [-10.036, 8.505, -8.04], [-1.99, 2.834, -8.032], [-8.04, 4.227, -8.026], [0.006, 4.252, -8.033], [-8.03, 9.912, -8.017], [-4.005, 4.228, -8.024], [-8.029, 5.667, -6.022], [-6.022, 7.089, -6.022], [-4.015, 5.667, -6.022], [-2.007, 7.089, -6.022], [4.015, 5.667, -6.022], [-10.037, 7.089, -6.022], [0.0, 5.667, -6.022], [-2.007, 1.422, -6.022], [-6.022, 8.5, -4.015], [-6.022, 2.833, -4.015], [2.007, 2.833, -4.015], [-2.007, 2.833, -4.015], [-8.029, 4.245, -4.015], [-4.015, 4.245, -4.015], [-8.029, 9.911, -4.015], [0.0, 4.245, -4.015], [-8.029, 5.667, -2.007], [-6.022, 7.089, -2.007], [-4.015, 5.667, -2.007], [-2.007, 7.089, -2.007], [4.015, 5.667, -2.007], [-10.037, 7.089, -2.007], [0.0, 5.667, -2.007], [-2.007, 1.422, -2.007], [-6.022, 8.5, 0.0], [-6.022, 2.833, 0.0], [-10.037, 8.5, 0.0], [-2.007, 2.833, 0.0], [-8.029, 4.245, 0.0], [-4.015, 4.245, 0.0], [-8.029, 9.911, 0.0], [0.0, 4.245, 0.0], [-8.029, 5.667, 2.007], [-6.022, 7.089, 2.007], [-4.015, 5.667, 2.007], [-2.007, 7.089, 2.007], [4.015, 5.667, 2.007], [-10.037, 7.089, 2.007], [0.0, 5.667, 2.007], [-2.007, 1.422, 2.007], [-6.022, 8.5, 4.015], [-6.022, 2.833, 4.015], [-10.037, 8.5, 4.015], [-2.007, 2.833, 4.015], [-8.029, 4.245, 4.015], [-4.015, 4.245, 4.015], [-8.029, 9.911, 4.015], [0.0, 4.245, 4.015], [-8.029, 5.667, 6.022], [-6.022, 7.089, 6.022], [-4.015, 5.667, 6.022], [-2.007, 7.089, 6.022], [4.015, 5.667, 6.022], [-10.037, 7.089, 6.022], [0.0, 5.667, 6.022], [-2.007, 1.422, 6.022], [-8.021, 4.216, 7.976], [-3.996, 4.243, 8.046], [-0.01, 4.241, 8.035], [-8.061, 9.9, 8.059], [-6.034, 8.514, 8.009], [-10.068, 8.487, 8.027], [-1.989, 8.495, 8.03], [-1.998, 2.819, 8.054], [-8.018, 5.665, 9.924], [-3.993, 5.779, 9.957], [-0.001, 5.614, 10.07], [-8.061, 11.292, 10.095], [-10.062, 7.033, 10.011], [-6.043, 7.105, 10.013], [-1.946, 7.133, 10.086], [-2.027, 1.408, 10.112], [-7.979, 4.239, 11.879], [-5.997, 8.502, 12.021], [-3.917, 4.53, 12.148], [-0.055, 4.12, 12.083], [-8.064, 9.874, 12.154], [-9.977, 8.245, 12.13], [-1.905, 8.522, 12.158], [-2.252, 2.524, 12.314], [-8.9, 6.028, 13.364], [0.087, 6.398, 13.381], [-2.117, 4.747, 13.892], [-4.281, 5.476, 14.406], [-5.506, 7.814, 14.31], [-4.145, 3.147, 14.366], [-8.187, 11.017, 14.518], [1.396, 4.58, 14.498], [-2.492, 7.38, 14.306], [-8.103, 8.34, 14.505], [-10.703, 7.686, 14.545], [-6.762, 4.538, 14.563], [-1.522, 2.203, 14.689], [-8.624, 6.214, 16.228], [-2.795, 4.307, 16.375], [-9.018, 8.933, 16.349], [-6.465, 9.569, 16.398], [-0.648, 6.481, 16.218], [2.018, 5.902, 16.742], [-3.926, 8.44, 16.516], [0.194, 3.66, 16.668], [-5.752, 6.261, 16.703], [-5.37, 3.553, 16.642], [-11.409, 6.574, 16.951], [-6.961, 4.408, 18.377], [-0.682, 1.768, 18.53], [-2.208, 7.326, 18.413], [-8.311, 10.358, 18.671], [-7.51, 7.557, 18.481], [-1.563, 4.444, 18.748], [-4.308, 5.096, 18.738], [-10.198, 8.162, 18.841], [-9.532, 5.252, 18.733], [-3.438, 2.263, 18.476], [-4.889, 8.158, 18.954], [0.903, 5.259, 19.106], [-6.764, 9.078, 20.598], [-0.573, 6.232, 20.518], [-6.154, 6.351, 20.621], [-0.108, 3.488, 20.899], [-11.365, 6.352, 20.759], [-5.522, 3.346, 20.579], [-8.116, 4.278, 20.874], [-2.078, 1.317, 20.872], [-9.425, 9.731, 21.172], [-3.33, 6.771, 20.864], [-8.71, 7.102, 21.074], [-2.926, 4.019, 21.081]]}, "structure_relaxed_in_r2scan": {"lattice_angstrom": [[4.015, 5.667, 0.0], [-12.044, 5.667, 0.0], [4.151, -3.911, 39.435]], "species": ["V", "V", "V", "Au", "Au", "Au", "Au", "V", "Au", "Au", "Au", "V", "Au", "Au", "Au", "Au", "Au", "V", "Au", "Al", "Au", "Au", "Au", "Au", "Al", "Al", "Al", "Al", "As", "As", "As", "As", "As", "As", "As", "As", "Ga", "Ga", "Ga", "Ga", "Al", "Al", "Al", "Al", "As", "As", "As", "As", "Ga", "As", "Ga", "As", "Ga", "As", "Ga", "As", "Al", "Al", "Al", "Al", "As", "As", "As", "As", "Ga", "As", "Ga", "As", "Ga", "As", "Ga", "As", "Al", "Al", "Al", "Al", "As", "As", "As", "As", "Ga", "As", "Ga", "As", "Ga", "As", "Ga", "As", "Al", "Al", "Al", "Al", "As", "As", "As", "As", "Ga", "As", "Ga", "As", "Ga", "As", "Ga", "As", "As", "As", "As", "As", "Al", "Al", "Al", "Al", "Ga", "Ga", "Ga", "Ga", "As", "As", "As", "As", "As", "Al", "As", "As", "As", "Al", "Al", "Al", "Au", "Au", "V", "V", "Au", "V", "Au", "Al", "Au", "V", "Au", "Au", "Au", "Au", "Au", "V", "Au", "Au", "Au", "Au", "Au", "Au", "V", "V", "V", "V", "Au", "Au", "Au", "Au", "Au", "Au", "Au", "Au", "V", "V", "V", "V", "Au", "Au", "Au", "Au", "Au", "Au", "Au", "Au", "V", "V"], "cartesian_positions_angstrom": [[-8.636, 8.875, -17.085], [-2.615, 6.087, -16.684], [2.698, 6.206, -17.0], [-2.112, 3.297, -16.75], [-8.369, 6.175, -16.715], [-3.33, 9.131, -16.629], [-5.513, 6.545, -16.397], [-11.333, 6.659, -16.448], [-6.126, 9.519, -16.439], [0.066, 6.851, -16.409], [0.817, 4.026, -16.255], [-4.712, 3.877, -16.195], [-8.583, 10.412, -14.876], [-9.549, 7.872, -14.722], [-1.35, 4.913, -14.536], [-1.105, 1.916, -14.516], [-1.963, 7.733, -14.549], [-3.58, 3.313, -14.44], [-6.779, 7.344, -14.018], [-4.486, 8.339, -14.534], [-8.606, 5.169, -14.178], [-4.245, 5.821, -14.077], [0.608, 6.501, -13.432], [-11.059, 6.302, -13.161], [-10.114, 8.507, -12.228], [-1.983, 2.758, -12.164], [-1.98, 8.491, -12.17], [-6.089, 8.441, -11.92], [-0.012, 4.329, -12.091], [-8.054, 9.909, -12.028], [-4.008, 4.295, -12.037], [-8.07, 4.158, -11.959], [-10.062, 7.134, -10.077], [-1.985, 7.118, -10.093], [-6.044, 7.007, -9.971], [-2.009, 1.453, -10.045], [0.005, 5.678, -10.038], [-8.053, 11.358, -10.008], [-3.973, 5.698, -9.99], [-8.099, 5.679, -10.009], [-2.012, 8.498, -8.056], [-6.038, 8.492, -8.021], [-10.042, 8.509, -8.035], [-1.99, 2.836, -8.03], [-8.046, 4.233, -8.024], [0.003, 4.26, -8.025], [-8.032, 9.914, -8.018], [-4.005, 4.236, -8.022], [-8.029, 5.667, -6.022], [-6.022, 7.089, -6.022], [-4.015, 5.667, -6.022], [-2.007, 7.089, -6.022], [4.015, 5.667, -6.022], [-10.037, 7.089, -6.022], [0.0, 5.667, -6.022], [-2.007, 1.422, -6.022], [-6.022, 8.5, -4.015], [-6.022, 2.833, -4.015], [2.007, 2.833, -4.015], [-2.007, 2.833, -4.015], [-8.029, 4.245, -4.015], [-4.015, 4.245, -4.015], [-8.029, 9.911, -4.015], [0.0, 4.245, -4.015], [-8.029, 5.667, -2.007], [-6.022, 7.089, -2.007], [-4.015, 5.667, -2.007], [-2.007, 7.089, -2.007], [4.015, 5.667, -2.007], [-10.037, 7.089, -2.007], [0.0, 5.667, -2.007], [-2.007, 1.422, -2.007], [-6.022, 8.5, 0.0], [-6.022, 2.833, 0.0], [-10.037, 8.5, 0.0], [-2.007, 2.833, 0.0], [-8.029, 4.245, 0.0], [-4.015, 4.245, 0.0], [-8.029, 9.911, 0.0], [0.0, 4.245, 0.0], [-8.029, 5.667, 2.007], [-6.022, 7.089, 2.007], [-4.015, 5.667, 2.007], [-2.007, 7.089, 2.007], [4.015, 5.667, 2.007], [-10.037, 7.089, 2.007], [0.0, 5.667, 2.007], [-2.007, 1.422, 2.007], [-6.022, 8.5, 4.015], [-6.022, 2.833, 4.015], [-10.037, 8.5, 4.015], [-2.007, 2.833, 4.015], [-8.029, 4.245, 4.015], [-4.015, 4.245, 4.015], [-8.029, 9.911, 4.015], [0.0, 4.245, 4.015], [-8.029, 5.667, 6.022], [-6.022, 7.089, 6.022], [-4.015, 5.667, 6.022], [-2.007, 7.089, 6.022], [4.015, 5.667, 6.022], [-10.037, 7.089, 6.022], [0.0, 5.667, 6.022], [-2.007, 1.422, 6.022], [-8.019, 4.232, 7.976], [-3.998, 4.237, 8.039], [-0.013, 4.25, 8.026], [-8.058, 9.912, 8.054], [-6.03, 8.523, 8.01], [-10.067, 8.498, 8.028], [-1.998, 8.493, 8.038], [-1.996, 2.815, 8.057], [-8.02, 5.697, 9.915], [-3.996, 5.769, 9.95], [-0.01, 5.619, 10.069], [-8.064, 11.31, 10.09], [-10.066, 7.052, 10.009], [-6.028, 7.11, 9.998], [-1.965, 7.137, 10.092], [-2.034, 1.419, 10.109], [-7.971, 4.262, 11.846], [-5.954, 8.477, 12.031], [-3.946, 4.575, 12.19], [-0.049, 4.102, 12.061], [-8.035, 9.823, 12.126], [-9.986, 8.25, 12.14], [-1.959, 8.498, 12.202], [-2.253, 2.546, 12.31], [-8.938, 5.927, 13.403], [0.093, 6.378, 13.343], [-2.125, 4.767, 13.922], [-4.306, 5.46, 14.45], [-5.434, 7.846, 14.306], [-4.124, 3.105, 14.308], [-8.15, 10.98, 14.491], [1.396, 4.589, 14.482], [-2.461, 7.384, 14.374], [-8.058, 8.308, 14.43], [-10.648, 7.662, 14.558], [-6.805, 4.525, 14.623], [-1.462, 2.164, 14.667], [-8.611, 6.248, 16.24], [-2.751, 4.123, 16.352], [-8.992, 8.963, 16.328], [-6.435, 9.554, 16.386], [-0.611, 6.415, 16.207], [2.057, 5.881, 16.704], [-3.907, 8.407, 16.585], [0.263, 3.635, 16.664], [-5.728, 6.32, 16.684], [-5.345, 3.563, 16.659], [-11.391, 6.536, 16.887], [-6.924, 4.551, 18.244], [-0.704, 1.799, 18.453], [-2.177, 7.332, 18.396], [-8.294, 10.358, 18.593], [-7.545, 7.567, 18.477], [-1.552, 4.491, 18.703], [-4.261, 5.098, 18.672], [-10.214, 8.099, 18.774], [-9.497, 5.218, 18.716], [-3.428, 2.228, 18.497], [-4.966, 8.072, 19.015], [0.924, 5.19, 19.021], [-6.651, 9.108, 20.509], [-0.602, 6.258, 20.492], [-6.195, 6.264, 20.534], [-0.112, 3.453, 20.775], [-11.424, 6.31, 20.699], [-5.491, 3.341, 20.51], [-8.083, 4.174, 20.867], [-2.079, 1.224, 20.79], [-9.397, 9.664, 21.005], [-3.339, 6.747, 20.809], [-8.836, 6.947, 21.111], [-2.891, 3.912, 20.987]]}}, {"contact_face": "(100)", "contact_strains_percent": [3.2, -2.8], "area_angstrom2": 113.8, "formula": "Al37As70Au80Ga36V30", "electron_barrier_eV": 1.06, "hole_barrier_eV": 0.68, "interface_energy_J_per_m2": 0.83, "k_mesh": [4, 2, 1], "largest_force_eV_per_angstrom": 0.015, "relaxation_settled": true, "thickest_mixed_layer_angstrom": 0.0, "contact_atoms": 110, "contact_atoms_over_3.6_angstrom_from_the_semiconductors": 87, "structure_from_the_learned_potential": {"lattice_angstrom": [[4.015, 5.667, 0.0], [-12.044, 11.333, 0.0], [5.908, -2.868, 45.112]], "species": ["V", "V", "V", "V", "V", "V", "V", "V", "V", "V", "Au", "Au", "Au", "Au", "Au", "Au", "Au", "Au", "Au", "Au", "Au", "Au", "Au", "Au", "Au", "Au", "Au", "Au", "Au", "Au", "Ga", "As", "Al", "Al", "Al", "Al", "As", "As", "As", "Al", "As", "As", "As", "As", "As", "As", "Ga", "Ga", "Ga", "Ga", "Ga", "Al", "Al", "Al", "Al", "Al", "As", "As", "As", "As", "As", "Ga", "As", "Ga", "As", "Ga", "As", "Ga", "As", "Ga", "As", "Al", "Al", "Al", "Al", "Al", "As", "As", "As", "As", "As", "Ga", "As", "Ga", "As", "Ga", "As", "Ga", "As", "Ga", "As", "Al", "Al", "Al", "Al", "Al", "As", "As", "As", "As", "As", "Ga", "As", "Ga", "As", "Ga", "As", "Ga", "As", "Ga", "As", "Al", "Al", "Al", "Al", "Al", "As", "As", "As", "As", "As", "Ga", "As", "Ga", "As", "Ga", "As", "Ga", "As", "Ga", "As", "As", "As", "As", "As", "As", "Al", "Al", "Al", "Al", "Al", "Ga", "Ga", "Ga", "Ga", "Ga", "As", "As", "As", "As", "As", "As", "Al", "As", "Al", "As", "As", "Al", "Al", "As", "Al", "As", "Ga", "As", "As", "Ga", "Ga", "Ga", "Ga", "As", "As", "Al", "Al", "Au", "Au", "Au", "Au", "Au", "Au", "Au", "Au", "Au", "Au", "Au", "Au", "Au", "Au", "Au", "Au", "Au", "Au", "Au", "Au", "V", "V", "V", "V", "V", "V", "V", "V", "V", "V", "Au", "Au", "Au", "Au", "Au", "Au", "Au", "Au", "Au", "Au", "Au", "Au", "Au", "Au", "Au", "Au", "Au", "Au", "Au", "Au", "V", "V", "V", "V", "V", "V", "V", "V", "V", "V", "Au", "Au", "Au", "Au", "Au", "Au", "Au", "Au", "Au", "Au", "Au", "Au", "Au", "Au", "Au", "Au", "Au", "Au", "Au", "Au"], "cartesian_positions_angstrom": [[-5.202, 9.108, -17.221], [-10.838, 12.481, -17.261], [-5.968, 13.591, -17.25], [-0.691, 2.8, -17.224], [-1.508, 7.265, -17.21], [-2.302, 11.782, -17.2], [-7.856, 15.29, -17.222], [-7.085, 10.754, -17.206], [-4.456, 4.574, -17.202], [0.334, 5.664, -17.187], [2.93, 6.069, -15.919], [-4.773, 11.392, -15.863], [-9.555, 10.336, -15.895], [-8.308, 12.936, -15.886], [-4.121, 6.997, -15.855], [-1.918, 4.913, -15.813], [1.575, 3.483, -15.834], [-2.714, 9.466, -15.814], [-7.38, 8.315, -15.787], [0.702, 8.02, -15.776], [-4.441, 4.657, -14.467], [-7.849, 15.362, -14.474], [-7.235, 10.881, -14.368], [-5.834, 13.384, -14.346], [-0.788, 2.782, -14.347], [-1.75, 7.257, -14.251], [0.525, 5.613, -14.231], [-10.415, 12.448, -14.041], [-5.069, 8.949, -14.099], [-2.763, 12.017, -13.861], [2.938, 6.098, -13.291], [-3.699, 10.186, -12.324], [-6.409, 8.185, -12.17], [-1.858, 8.543, -12.124], [-10.144, 13.964, -12.092], [-6.052, 14.319, -12.095], [-8.039, 10.019, -12.114], [-3.862, 4.239, -12.069], [0.132, 4.346, -12.052], [-1.873, 2.89, -12.0], [-8.21, 15.502, -11.838], [-6.026, 12.79, -10.121], [-2.022, 7.131, -10.088], [-6.005, 7.062, -10.042], [-10.04, 12.69, -10.002], [2.038, 7.112, -10.004], [-4.042, 11.316, -10.111], [-3.984, 5.656, -10.077], [-7.994, 11.313, -10.04], [-0.011, 5.739, -10.01], [-8.041, 17.009, -9.872], [-5.992, 14.136, -8.056], [-2.013, 8.506, -8.049], [-10.058, 14.15, -8.033], [-6.014, 8.492, -8.041], [-2.013, 2.868, -8.006], [-4.024, 9.918, -8.063], [-4.021, 4.258, -8.035], [0.003, 4.26, -8.035], [-8.015, 9.902, -8.025], [-8.026, 15.512, -7.968], [-8.029, 11.333, -6.022], [-6.022, 12.756, -6.022], [-4.015, 5.667, -6.022], [-2.007, 7.089, -6.022], [-4.015, 11.333, -6.022], [-6.022, 7.089, -6.022], [4.015, 5.667, -6.022], [-10.037, 12.756, -6.022], [0.0, 5.667, -6.022], [2.007, 7.089, -6.022], [-6.022, 14.167, -4.015], [-2.007, 8.5, -4.015], [-6.022, 8.5, -4.015], [2.007, 2.833, -4.015], [-2.007, 2.833, -4.015], [-8.029, 9.911, -4.015], [-4.015, 4.245, -4.015], [-4.015, 9.911, -4.015], [-8.029, 15.578, -4.015], [0.0, 4.245, -4.015], [-8.029, 11.333, -2.007], [-6.022, 12.756, -2.007], [-4.015, 5.667, -2.007], [-2.007, 7.089, -2.007], [-4.015, 11.333, -2.007], [-6.022, 7.089, -2.007], [4.015, 5.667, -2.007], [-10.037, 12.756, -2.007], [0.0, 5.667, -2.007], [2.007, 7.089, -2.007], [-6.022, 14.167, 0.0], [-2.007, 8.5, 0.0], [-6.022, 8.5, 0.0], [2.007, 2.833, 0.0], [-2.007, 2.833, 0.0], [-8.029, 9.911, 0.0], [-4.015, 4.245, 0.0], [-4.015, 9.911, 0.0], [-8.029, 15.578, 0.0], [0.0, 4.245, 0.0], [-8.029, 11.333, 2.007], [-6.022, 12.756, 2.007], [-4.015, 5.667, 2.007], [-2.007, 7.089, 2.007], [-4.015, 11.333, 2.007], [-6.022, 7.089, 2.007], [4.015, 5.667, 2.007], [-10.037, 12.756, 2.007], [0.0, 5.667, 2.007], [2.007, 7.089, 2.007], [-6.022, 14.167, 4.015], [-2.007, 8.5, 4.015], [-6.022, 8.5, 4.015], [2.007, 2.833, 4.015], [-2.007, 2.833, 4.015], [-8.029, 9.911, 4.015], [-4.015, 4.245, 4.015], [-4.015, 9.911, 4.015], [-8.029, 15.578, 4.015], [0.0, 4.245, 4.015], [-8.029, 11.333, 6.022], [-6.022, 12.756, 6.022], [-4.015, 5.667, 6.022], [-2.007, 7.089, 6.022], [-4.015, 11.333, 6.022], [-6.022, 7.089, 6.022], [4.015, 5.667, 6.022], [-10.037, 12.756, 6.022], [0.0, 5.667, 6.022], [2.007, 7.089, 6.022], [-8.022, 9.912, 8.018], [-4.024, 9.886, 8.023], [-0.012, 4.246, 8.042], [-8.032, 15.603, 8.045], [-4.015, 4.226, 8.037], [-6.024, 14.188, 8.012], [-10.04, 14.192, 8.012], [-6.026, 8.479, 8.026], [-2.009, 8.48, 8.045], [-2.015, 2.818, 8.056], [-8.023, 11.399, 9.969], [-4.043, 11.286, 10.04], [-8.045, 17.053, 10.046], [-0.01, 5.658, 10.067], [-3.992, 5.607, 10.076], [-6.026, 6.994, 9.985], [-6.006, 12.782, 10.019], [-10.036, 12.795, 10.022], [-2.011, 7.075, 10.068], [1.976, 7.108, 10.113], [-7.976, 9.907, 11.908], [-6.042, 8.429, 11.93], [-4.059, 9.828, 12.029], [-6.027, 14.271, 11.967], [-0.0, 4.201, 12.069], [-8.022, 15.68, 12.075], [-9.981, 14.209, 12.031], [-2.002, 8.475, 12.091], [-4.036, 4.262, 12.154], [-2.044, 2.798, 12.187], [-6.292, 6.996, 13.941], [-7.869, 11.175, 13.976], [-9.863, 12.67, 13.955], [-5.947, 12.918, 14.005], [-4.075, 5.807, 14.106], [-4.206, 11.054, 14.162], [-0.417, 5.328, 14.196], [-8.01, 17.0, 14.191], [-2.044, 7.173, 14.171], [2.274, 7.376, 14.43], [-8.089, 13.631, 15.428], [-7.038, 8.89, 15.459], [-0.727, 3.496, 15.977], [0.884, 6.099, 16.196], [-4.584, 9.634, 16.195], [-5.452, 14.048, 16.328], [-7.779, 15.876, 16.385], [-3.979, 4.844, 16.393], [-7.09, 11.235, 16.492], [-1.335, 7.993, 16.464], [-10.5, 12.991, 16.55], [-5.98, 6.794, 16.6], [-1.504, 5.451, 17.862], [3.163, 6.62, 17.928], [-4.557, 11.946, 17.971], [1.127, 8.547, 17.931], [-3.661, 7.48, 17.978], [1.766, 4.083, 17.918], [-9.448, 10.782, 17.985], [-2.4, 10.043, 17.998], [-7.99, 13.443, 17.979], [-7.177, 8.866, 18.044], [-10.614, 13.005, 19.284], [-1.177, 7.863, 19.288], [-5.947, 6.714, 19.336], [-4.067, 5.072, 19.325], [-5.74, 14.119, 19.343], [0.697, 6.225, 19.283], [-0.432, 3.287, 19.304], [-6.801, 11.27, 19.361], [-4.9, 9.616, 19.37], [-7.664, 15.802, 19.373], [-3.722, 7.416, 20.75], [-4.533, 11.956, 20.752], [-9.387, 10.805, 20.745], [1.837, 3.996, 20.698], [1.062, 8.539, 20.719], [-1.558, 5.514, 20.674], [-2.338, 10.061, 20.75], [-7.191, 8.918, 20.767], [-8.032, 13.438, 20.727], [-0.793, 0.975, 20.731], [-6.124, 6.83, 22.246], [-6.958, 11.361, 22.242], [-7.786, 15.88, 22.232], [-0.546, 3.431, 22.224], [-1.315, 7.956, 22.23], [-3.958, 4.971, 22.23], [-4.783, 9.516, 22.238], [-5.624, 14.034, 22.237], [-10.442, 12.894, 22.231], [0.819, 6.084, 22.222], [-2.501, 10.108, 23.611], [-7.344, 8.958, 23.614], [-8.158, 13.489, 23.612], [3.097, 6.702, 23.608], [-1.695, 5.59, 23.61], [-3.595, 7.369, 23.608], [-4.403, 11.916, 23.618], [-9.244, 10.755, 23.618], [1.99, 3.937, 23.606], [1.203, 8.468, 23.6], [-6.137, 6.835, 24.991], [-6.969, 11.357, 24.994], [-7.774, 15.874, 24.987], [-0.542, 3.422, 24.985], [-1.32, 7.964, 24.988], [-3.968, 4.972, 24.98], [-4.789, 9.521, 24.991], [-5.624, 14.036, 24.994], [-10.438, 12.88, 24.984], [0.818, 6.09, 24.985], [-4.556, 11.963, 26.498], [-9.401, 10.806, 26.536], [1.846, 4.003, 26.486], [1.078, 8.543, 26.47], [-3.725, 7.416, 26.46], [-2.355, 10.075, 26.474], [-7.214, 8.924, 26.464], [-8.039, 13.428, 26.5], [-0.777, 0.952, 26.495], [-1.557, 5.512, 26.53]]}, "structure_relaxed_in_r2scan": {"lattice_angstrom": [[4.015, 5.667, 0.0], [-12.044, 11.333, 0.0], [5.905, -2.824, 44.948]], "species": ["V", "V", "V", "V", "V", "V", "V", "V", "V", "V", "Au", "Au", "Au", "Au", "Au", "Au", "Au", "Au", "Au", "Au", "Au", "Au", "Au", "Au", "Au", "Au", "Au", "Au", "Au", "Au", "Ga", "As", "Al", "Al", "Al", "Al", "As", "As", "As", "Al", "As", "As", "As", "As", "As", "As", "Ga", "Ga", "Ga", "Ga", "Ga", "Al", "Al", "Al", "Al", "Al", "As", "As", "As", "As", "As", "Ga", "As", "Ga", "As", "Ga", "As", "Ga", "As", "Ga", "As", "Al", "Al", "Al", "Al", "Al", "As", "As", "As", "As", "As", "Ga", "As", "Ga", "As", "Ga", "As", "Ga", "As", "Ga", "As", "Al", "Al", "Al", "Al", "Al", "As", "As", "As", "As", "As", "Ga", "As", "Ga", "As", "Ga", "As", "Ga", "As", "Ga", "As", "Al", "Al", "Al", "Al", "Al", "As", "As", "As", "As", "As", "Ga", "As", "Ga", "As", "Ga", "As", "Ga", "As", "Ga", "As", "As", "As", "As", "As", "As", "Al", "Al", "Al", "Al", "Al", "Ga", "Ga", "Ga", "Ga", "Ga", "As", "As", "As", "As", "As", "As", "Al", "As", "Al", "As", "As", "Al", "Al", "As", "Al", "As", "Ga", "As", "As", "Ga", "Ga", "Ga", "Ga", "As", "As", "Al", "Al", "Au", "Au", "Au", "Au", "Au", "Au", "Au", "Au", "Au", "Au", "Au", "Au", "Au", "Au", "Au", "Au", "Au", "Au", "Au", "Au", "V", "V", "V", "V", "V", "V", "V", "V", "V", "V", "Au", "Au", "Au", "Au", "Au", "Au", "Au", "Au", "Au", "Au", "Au", "Au", "Au", "Au", "Au", "Au", "Au", "Au", "Au", "Au", "V", "V", "V", "V", "V", "V", "V", "V", "V", "V", "Au", "Au", "Au", "Au", "Au", "Au", "Au", "Au", "Au", "Au", "Au", "Au", "Au", "Au", "Au", "Au", "Au", "Au", "Au", "Au"], "cartesian_positions_angstrom": [[-5.196, 9.126, -17.146], [-10.841, 12.506, -17.202], [-5.932, 13.64, -17.141], [-0.71, 2.664, -17.198], [-1.51, 7.184, -17.091], [-2.299, 11.712, -17.132], [-7.857, 15.152, -17.179], [-7.125, 10.617, -17.166], [-4.39, 4.613, -17.142], [0.375, 5.725, -17.133], [2.992, 5.957, -15.887], [-4.803, 11.39, -15.884], [-9.641, 10.335, -15.834], [-8.305, 12.828, -15.919], [-4.139, 7.001, -15.827], [-1.833, 4.847, -15.808], [1.548, 3.486, -15.85], [-2.634, 9.447, -15.759], [-7.351, 8.239, -15.734], [0.697, 8.038, -15.751], [-4.335, 4.678, -14.406], [-7.906, 15.179, -14.438], [-7.331, 10.824, -14.32], [-5.845, 13.292, -14.288], [-0.865, 2.713, -14.353], [-1.757, 7.175, -14.224], [0.59, 5.595, -14.22], [-10.434, 12.528, -14.068], [-5.034, 9.062, -14.189], [-2.91, 11.91, -13.84], [3.142, 6.058, -13.28], [-3.768, 10.124, -12.237], [-6.357, 8.128, -12.266], [-1.893, 8.549, -12.129], [-10.197, 13.959, -12.071], [-6.072, 14.356, -12.061], [-8.01, 9.94, -12.054], [-3.902, 4.212, -11.99], [0.108, 4.362, -12.04], [-1.888, 2.907, -12.0], [-8.245, 15.466, -11.787], [-6.03, 12.781, -10.125], [-2.025, 7.12, -10.09], [-6.003, 7.068, -10.065], [-10.042, 12.677, -9.984], [2.035, 7.127, -9.999], [-4.036, 11.321, -10.082], [-3.997, 5.664, -10.044], [-7.997, 11.311, -10.03], [-0.007, 5.747, -10.011], [-8.05, 17.018, -9.848], [-6.002, 14.14, -8.058], [-2.015, 8.508, -8.052], [-10.065, 14.15, -8.027], [-6.016, 8.488, -8.05], [-2.012, 2.876, -8.002], [-4.027, 9.923, -8.048], [-4.024, 4.262, -8.026], [0.004, 4.273, -8.036], [-8.017, 9.904, -8.024], [-8.033, 15.514, -7.961], [-8.029, 11.333, -6.022], [-6.022, 12.756, -6.022], [-4.015, 5.667, -6.022], [-2.007, 7.089, -6.022], [-4.015, 11.333, -6.022], [-6.022, 7.089, -6.022], [4.015, 5.667, -6.022], [-10.037, 12.756, -6.022], [0.0, 5.667, -6.022], [2.007, 7.089, -6.022], [-6.022, 14.167, -4.015], [-2.007, 8.5, -4.015], [-6.022, 8.5, -4.015], [2.007, 2.833, -4.015], [-2.007, 2.833, -4.015], [-8.029, 9.911, -4.015], [-4.015, 4.245, -4.015], [-4.015, 9.911, -4.015], [-8.029, 15.578, -4.015], [0.0, 4.245, -4.015], [-8.029, 11.333, -2.007], [-6.022, 12.756, -2.007], [-4.015, 5.667, -2.007], [-2.007, 7.089, -2.007], [-4.015, 11.333, -2.007], [-6.022, 7.089, -2.007], [4.015, 5.667, -2.007], [-10.037, 12.756, -2.007], [0.0, 5.667, -2.007], [2.007, 7.089, -2.007], [-6.022, 14.167, 0.0], [-2.007, 8.5, 0.0], [-6.022, 8.5, 0.0], [2.007, 2.833, 0.0], [-2.007, 2.833, 0.0], [-8.029, 9.911, 0.0], [-4.015, 4.245, 0.0], [-4.015, 9.911, 0.0], [-8.029, 15.578, 0.0], [0.0, 4.245, 0.0], [-8.029, 11.333, 2.007], [-6.022, 12.756, 2.007], [-4.015, 5.667, 2.007], [-2.007, 7.089, 2.007], [-4.015, 11.333, 2.007], [-6.022, 7.089, 2.007], [4.015, 5.667, 2.007], [-10.037, 12.756, 2.007], [0.0, 5.667, 2.007], [2.007, 7.089, 2.007], [-6.022, 14.167, 4.015], [-2.007, 8.5, 4.015], [-6.022, 8.5, 4.015], [2.007, 2.833, 4.015], [-2.007, 2.833, 4.015], [-8.029, 9.911, 4.015], [-4.015, 4.245, 4.015], [-4.015, 9.911, 4.015], [-8.029, 15.578, 4.015], [0.0, 4.245, 4.015], [-8.029, 11.333, 6.022], [-6.022, 12.756, 6.022], [-4.015, 5.667, 6.022], [-2.007, 7.089, 6.022], [-4.015, 11.333, 6.022], [-6.022, 7.089, 6.022], [4.015, 5.667, 6.022], [-10.037, 12.756, 6.022], [0.0, 5.667, 6.022], [2.007, 7.089, 6.022], [-8.018, 9.918, 8.014], [-4.018, 9.886, 8.015], [-0.01, 4.258, 8.05], [-8.032, 15.604, 8.036], [-4.015, 4.236, 8.044], [-6.022, 14.191, 8.011], [-10.042, 14.191, 8.017], [-6.024, 8.483, 8.023], [-2.005, 8.476, 8.053], [-2.013, 2.824, 8.054], [-8.02, 11.411, 9.957], [-4.04, 11.282, 10.026], [-8.045, 17.048, 10.035], [0.001, 5.651, 10.092], [-3.998, 5.617, 10.087], [-6.028, 6.998, 9.982], [-5.995, 12.779, 10.007], [-10.038, 12.79, 10.021], [-2.004, 7.071, 10.082], [1.981, 7.113, 10.101], [-7.977, 9.931, 11.894], [-6.045, 8.448, 11.914], [-4.056, 9.835, 12.014], [-6.02, 14.272, 11.955], [0.017, 4.207, 12.102], [-8.028, 15.655, 12.034], [-9.986, 14.183, 12.042], [-2.01, 8.473, 12.106], [-4.034, 4.254, 12.171], [-2.027, 2.803, 12.177], [-6.328, 6.975, 13.901], [-7.882, 11.188, 13.981], [-9.902, 12.653, 13.973], [-5.942, 12.941, 13.998], [-4.104, 5.871, 14.076], [-4.259, 11.033, 14.176], [-0.369, 5.25, 14.32], [-7.992, 16.889, 14.211], [-2.007, 7.106, 14.154], [2.273, 7.28, 14.343], [-8.05, 13.61, 15.411], [-6.952, 8.886, 15.427], [-0.932, 3.389, 15.987], [0.943, 6.224, 16.269], [-4.615, 9.729, 16.267], [-5.414, 14.07, 16.325], [-7.819, 15.833, 16.436], [-3.948, 4.829, 16.38], [-7.199, 11.188, 16.489], [-1.385, 7.973, 16.44], [-10.467, 13.126, 16.525], [-6.018, 6.705, 16.565], [-1.422, 5.416, 17.848], [3.245, 6.637, 17.95], [-4.577, 12.002, 18.003], [1.1, 8.586, 17.986], [-3.726, 7.515, 17.947], [1.769, 4.162, 17.97], [-9.524, 10.892, 17.99], [-2.38, 9.996, 18.02], [-7.926, 13.402, 17.99], [-7.12, 8.825, 18.018], [-10.574, 13.131, 19.272], [-1.208, 7.787, 19.271], [-5.951, 6.627, 19.3], [-4.039, 5.162, 19.25], [-5.713, 14.237, 19.296], [0.726, 6.31, 19.267], [-0.429, 3.256, 19.278], [-6.84, 11.188, 19.338], [-4.903, 9.689, 19.315], [-7.694, 15.733, 19.315], [-3.731, 7.434, 20.708], [-4.561, 11.956, 20.74], [-9.397, 10.827, 20.726], [1.841, 4.025, 20.715], [1.047, 8.559, 20.715], [-1.533, 5.51, 20.647], [-2.319, 10.062, 20.734], [-7.18, 8.908, 20.727], [-7.993, 13.451, 20.706], [-0.754, 0.992, 20.708], [-6.132, 6.841, 22.183], [-6.979, 11.372, 22.192], [-7.789, 15.912, 22.187], [-0.556, 3.449, 22.177], [-1.332, 7.966, 22.177], [-3.943, 4.979, 22.174], [-4.777, 9.504, 22.182], [-5.605, 14.045, 22.175], [-10.414, 12.906, 22.188], [0.84, 6.105, 22.173], [-2.489, 10.172, 23.538], [-7.323, 9.003, 23.539], [-8.13, 13.572, 23.548], [3.124, 6.762, 23.55], [-1.678, 5.641, 23.538], [-3.609, 7.318, 23.539], [-4.422, 11.867, 23.547], [-9.267, 10.715, 23.555], [1.978, 3.906, 23.548], [1.186, 8.44, 23.538], [-6.139, 6.846, 24.907], [-6.982, 11.366, 24.917], [-7.782, 15.914, 24.913], [-0.549, 3.437, 24.913], [-1.333, 7.961, 24.904], [-3.944, 4.975, 24.902], [-4.781, 9.506, 24.908], [-5.615, 14.05, 24.913], [-10.41, 12.899, 24.914], [0.845, 6.099, 24.913], [-4.569, 11.963, 26.359], [-9.41, 10.832, 26.42], [1.846, 4.027, 26.378], [1.053, 8.549, 26.348], [-3.73, 7.426, 26.36], [-2.323, 10.071, 26.333], [-7.214, 8.91, 26.35], [-7.994, 13.454, 26.385], [-0.744, 0.974, 26.412], [-1.536, 5.498, 26.431]]}}, {"contact_face": "(021)", "contact_strains_percent": [4.7, -1.5], "area_angstrom2": 91.0, "formula": "Al28As52Au45Ga24V22", "electron_barrier_eV": 0.99, "hole_barrier_eV": 0.75, "interface_energy_J_per_m2": 0.99, "rough_electron_barriers_at_the_semiconductors_upper_and_lower_faces_from_the_field_in_its_middle_eV": [1.12, 0.86], "k_mesh": [4, 2, 1], "largest_force_eV_per_angstrom": 0.137, "relaxation_settled": true, "thickest_mixed_layer_angstrom": 2.5, "contact_atoms": 67, "contact_atoms_over_3.6_angstrom_from_the_semiconductors": 38, "structure_from_the_learned_potential": {"lattice_angstrom": [[4.015, 5.667, 0.0], [-12.044, 5.667, 0.0], [-6.466, 2.103, 38.491]], "species": ["V", "V", "V", "Au", "Au", "V", "Au", "Au", "Au", "Au", "Au", "V", "Au", "Au", "Au", "Au", "V", "V", "Au", "V", "Au", "Au", "Au", "Al", "Al", "As", "Al", "Al", "As", "As", "As", "As", "As", "As", "Ga", "As", "Ga", "Ga", "Ga", "Al", "Al", "Al", "Al", "As", "As", "As", "As", "Ga", "As", "Ga", "As", "Ga", "As", "Ga", "As", "Al", "Al", "Al", "Al", "As", "As", "As", "As", "Ga", "As", "Ga", "As", "Ga", "As", "Ga", "As", "Al", "Al", "Al", "Al", "As", "As", "As", "As", "Ga", "As", "Ga", "As", "Ga", "As", "Ga", "As", "Al", "Al", "Al", "Al", "As", "As", "As", "As", "Ga", "As", "Ga", "As", "Ga", "As", "Ga", "As", "As", "As", "As", "As", "Al", "Al", "Al", "Al", "Ga", "Ga", "Ga", "As", "Ga", "As", "As", "As", "Au", "As", "As", "As", "As", "Al", "Al", "Al", "V", "Au", "Au", "Au", "Au", "Au", "V", "Au", "Al", "Au", "Au", "Au", "Au", "Au", "Au", "V", "Au", "V", "V", "V", "Au", "Au", "Au", "Au", "V", "V", "V", "V", "Au", "Au", "Au", "Au", "Au", "Au", "Au", "Au", "V", "V", "V", "V", "Au", "Au", "Au", "Au"], "cartesian_positions_angstrom": [[-2.819, 3.067, -16.691], [-8.954, 5.937, -16.576], [2.497, 3.19, -16.506], [1.829, 6.11, -16.452], [-4.336, 8.861, -16.36], [-3.611, 5.893, -16.28], [-7.004, 7.997, -16.202], [-7.629, 10.783, -15.954], [-6.385, 5.159, -16.037], [-1.499, 7.959, -15.949], [-0.963, 5.259, -16.168], [-4.205, 4.278, -14.6], [-10.402, 7.044, -14.364], [-1.561, 3.238, -14.459], [1.146, 4.154, -14.475], [-5.124, 6.944, -14.242], [-6.038, 9.932, -13.978], [-2.595, 5.932, -14.152], [-3.041, 8.783, -13.797], [-8.346, 8.814, -14.148], [0.232, 6.96, -13.844], [3.007, 6.347, -13.658], [-7.813, 6.187, -13.693], [-1.248, 8.205, -12.258], [-10.106, 8.47, -12.172], [-3.717, 4.5, -12.092], [-6.475, 7.941, -12.323], [-2.033, 2.606, -12.04], [-8.5, 4.274, -12.097], [-0.065, 4.209, -12.014], [-7.949, 10.214, -12.194], [-1.919, 7.193, -10.083], [-10.017, 7.118, -10.081], [-6.096, 7.056, -10.073], [-3.97, 5.808, -10.064], [-2.042, 1.345, -9.97], [-8.095, 5.602, -9.986], [-0.039, 5.61, -9.992], [-8.007, 11.378, -9.964], [-1.954, 8.531, -8.03], [-6.04, 8.472, -8.038], [-10.044, 8.487, -8.033], [-2.026, 2.832, -8.015], [-3.988, 4.312, -8.075], [-8.036, 4.189, -8.01], [-0.012, 4.204, -8.0], [-8.028, 9.886, -8.029], [-8.029, 5.667, -6.022], [-6.022, 7.089, -6.022], [-4.015, 5.667, -6.022], [-2.007, 7.089, -6.022], [4.015, 5.667, -6.022], [-10.037, 7.089, -6.022], [0.0, 5.667, -6.022], [-2.007, 1.422, -6.022], [-6.022, 8.5, -4.015], [-6.022, 2.833, -4.015], [2.007, 2.833, -4.015], [-2.007, 2.833, -4.015], [-8.029, 4.245, -4.015], [-4.015, 4.245, -4.015], [-8.029, 9.911, -4.015], [0.0, 4.245, -4.015], [-8.029, 5.667, -2.007], [-6.022, 7.089, -2.007], [-4.015, 5.667, -2.007], [-2.007, 7.089, -2.007], [4.015, 5.667, -2.007], [-10.037, 7.089, -2.007], [0.0, 5.667, -2.007], [-2.007, 1.422, -2.007], [-6.022, 8.5, 0.0], [-6.022, 2.833, 0.0], [-10.037, 8.5, 0.0], [-2.007, 2.833, 0.0], [-8.029, 4.245, 0.0], [-4.015, 4.245, 0.0], [-8.029, 9.911, 0.0], [0.0, 4.245, 0.0], [-8.029, 5.667, 2.007], [-6.022, 7.089, 2.007], [-4.015, 5.667, 2.007], [-2.007, 7.089, 2.007], [4.015, 5.667, 2.007], [-10.037, 7.089, 2.007], [0.0, 5.667, 2.007], [-2.007, 1.422, 2.007], [-6.022, 8.5, 4.015], [-6.022, 2.833, 4.015], [-10.037, 8.5, 4.015], [-2.007, 2.833, 4.015], [-8.029, 4.245, 4.015], [-4.015, 4.245, 4.015], [-8.029, 9.911, 4.015], [0.0, 4.245, 4.015], [-8.029, 5.667, 6.022], [-6.022, 7.089, 6.022], [-4.015, 5.667, 6.022], [-2.007, 7.089, 6.022], [4.015, 5.667, 6.022], [-10.037, 7.089, 6.022], [0.0, 5.667, 6.022], [-2.007, 1.422, 6.022], [0.001, 4.198, 7.986], [-8.049, 4.216, 7.988], [-8.025, 9.888, 8.034], [-4.01, 4.27, 8.042], [-2.014, 2.828, 8.014], [-2.009, 8.536, 8.025], [-6.042, 8.475, 8.053], [-10.021, 8.464, 8.091], [-0.03, 5.795, 9.8], [-8.022, 5.66, 9.944], [-4.052, 5.761, 10.0], [-1.958, 1.359, 9.95], [-7.998, 11.262, 10.068], [-2.036, 7.192, 10.082], [-6.074, 7.155, 10.132], [-10.02, 7.06, 10.165], [-2.128, 2.839, 11.882], [-0.359, 4.792, 12.005], [-7.996, 4.166, 11.977], [-4.153, 4.447, 12.092], [-8.091, 10.021, 12.21], [-1.892, 8.305, 12.365], [-9.386, 7.86, 12.471], [-6.316, 8.232, 12.449], [-2.22, 5.162, 13.488], [0.305, 6.744, 13.608], [-7.808, 6.199, 13.567], [0.735, 3.222, 13.669], [-4.747, 6.415, 13.625], [2.962, 5.825, 14.102], [-4.204, 8.976, 14.212], [-6.467, 10.673, 14.361], [-1.73, 2.683, 14.374], [-2.087, 7.439, 14.844], [-6.513, 7.974, 15.422], [-6.042, 4.592, 15.418], [-0.618, 4.951, 15.659], [-3.364, 3.902, 15.876], [-9.094, 6.898, 15.988], [0.4, 1.734, 15.841], [2.08, 3.955, 16.073], [-4.6, 9.836, 16.076], [1.434, 6.716, 16.177], [-4.186, 6.565, 16.296], [3.402, 5.816, 17.716], [-2.699, 8.635, 17.646], [-1.232, 2.924, 17.683], [-7.143, 5.843, 17.731], [-2.31, 5.917, 17.535], [-8.06, 8.695, 17.695], [1.469, 2.241, 18.082], [-4.539, 5.103, 18.06], [0.55, 5.169, 18.273], [-5.436, 8.036, 18.178], [-0.075, 7.902, 18.081], [-6.058, 10.762, 18.125], [-8.652, 7.052, 19.818], [-2.667, 4.171, 19.792], [2.768, 4.128, 19.91], [-3.257, 6.943, 19.874], [1.79, 7.055, 20.031], [-4.162, 9.86, 19.934], [-6.494, 9.26, 20.425], [-0.478, 6.468, 20.443], [-11.351, 6.238, 20.358], [-5.421, 3.416, 20.456], [0.073, 3.268, 20.253], [-6.005, 6.053, 20.369]]}, "structure_relaxed_in_r2scan": {"lattice_angstrom": [[4.015, 5.667, 0.0], [-12.044, 5.667, 0.0], [-6.519, 2.224, 38.315]], "species": ["V", "V", "V", "Au", "Au", "V", "Au", "Au", "Au", "Au", "Au", "V", "Au", "Au", "Au", "Au", "V", "V", "Au", "V", "Au", "Au", "Au", "Al", "Al", "As", "Al", "Al", "As", "As", "As", "As", "As", "As", "Ga", "As", "Ga", "Ga", "Ga", "Al", "Al", "Al", "Al", "As", "As", "As", "As", "Ga", "As", "Ga", "As", "Ga", "As", "Ga", "As", "Al", "Al", "Al", "Al", "As", "As", "As", "As", "Ga", "As", "Ga", "As", "Ga", "As", "Ga", "As", "Al", "Al", "Al", "Al", "As", "As", "As", "As", "Ga", "As", "Ga", "As", "Ga", "As", "Ga", "As", "Al", "Al", "Al", "Al", "As", "As", "As", "As", "Ga", "As", "Ga", "As", "Ga", "As", "Ga", "As", "As", "As", "As", "As", "Al", "Al", "Al", "Al", "Ga", "Ga", "Ga", "As", "Ga", "As", "As", "As", "Au", "As", "As", "As", "As", "Al", "Al", "Al", "V", "Au", "Au", "Au", "Au", "Au", "V", "Au", "Al", "Au", "Au", "Au", "Au", "Au", "Au", "V", "Au", "V", "V", "V", "Au", "Au", "Au", "Au", "V", "V", "V", "V", "Au", "Au", "Au", "Au", "Au", "Au", "Au", "Au", "V", "V", "V", "V", "Au", "Au", "Au", "Au"], "cartesian_positions_angstrom": [[-2.756, 2.931, -16.861], [-8.85, 5.818, -16.413], [2.551, 3.206, -16.445], [1.764, 5.996, -16.522], [-4.188, 8.586, -16.376], [-3.648, 5.759, -16.244], [-6.929, 8.06, -15.985], [-7.67, 10.853, -15.887], [-6.358, 4.967, -15.813], [-1.365, 7.745, -15.913], [-1.068, 5.057, -16.183], [-4.028, 4.068, -14.603], [-10.415, 7.1, -14.364], [-1.496, 2.904, -14.584], [1.049, 4.2, -14.458], [-5.066, 6.809, -14.108], [-5.495, 10.106, -14.573], [-2.574, 5.791, -14.106], [-2.949, 8.596, -13.801], [-8.502, 8.969, -14.17], [0.197, 6.809, -13.638], [3.094, 6.166, -13.531], [-7.776, 6.459, -13.699], [-1.228, 8.226, -12.144], [-10.34, 8.392, -12.128], [-3.778, 4.537, -12.097], [-6.268, 8.293, -12.321], [-2.118, 2.584, -12.113], [-8.37, 4.35, -12.249], [-0.2, 4.256, -12.0], [-8.227, 9.906, -11.96], [-1.921, 7.209, -10.008], [-10.091, 7.03, -10.08], [-6.078, 7.135, -10.12], [-3.98, 5.86, -10.05], [-2.071, 1.378, -9.969], [-8.049, 5.631, -10.094], [-0.053, 5.623, -9.955], [-8.097, 11.323, -9.918], [-1.976, 8.571, -7.998], [-6.031, 8.482, -8.05], [-10.066, 8.452, -8.053], [-2.047, 2.844, -8.014], [-4.0, 4.338, -8.077], [-8.044, 4.247, -8.052], [-0.017, 4.201, -7.988], [-8.055, 9.859, -7.985], [-8.029, 5.667, -6.022], [-6.022, 7.089, -6.022], [-4.015, 5.667, -6.022], [-2.007, 7.089, -6.022], [4.015, 5.667, -6.022], [-10.037, 7.089, -6.022], [0.0, 5.667, -6.022], [-2.007, 1.422, -6.022], [-6.022, 8.5, -4.015], [-6.022, 2.833, -4.015], [2.007, 2.833, -4.015], [-2.007, 2.833, -4.015], [-8.029, 4.245, -4.015], [-4.015, 4.245, -4.015], [-8.029, 9.911, -4.015], [0.0, 4.245, -4.015], [-8.029, 5.667, -2.007], [-6.022, 7.089, -2.007], [-4.015, 5.667, -2.007], [-2.007, 7.089, -2.007], [4.015, 5.667, -2.007], [-10.037, 7.089, -2.007], [0.0, 5.667, -2.007], [-2.007, 1.422, -2.007], [-6.022, 8.5, 0.0], [-6.022, 2.833, 0.0], [-10.037, 8.5, 0.0], [-2.007, 2.833, 0.0], [-8.029, 4.245, 0.0], [-4.015, 4.245, 0.0], [-8.029, 9.911, 0.0], [0.0, 4.245, 0.0], [-8.029, 5.667, 2.007], [-6.022, 7.089, 2.007], [-4.015, 5.667, 2.007], [-2.007, 7.089, 2.007], [4.015, 5.667, 2.007], [-10.037, 7.089, 2.007], [0.0, 5.667, 2.007], [-2.007, 1.422, 2.007], [-6.022, 8.5, 4.015], [-6.022, 2.833, 4.015], [-10.037, 8.5, 4.015], [-2.007, 2.833, 4.015], [-8.029, 4.245, 4.015], [-4.015, 4.245, 4.015], [-8.029, 9.911, 4.015], [0.0, 4.245, 4.015], [-8.029, 5.667, 6.022], [-6.022, 7.089, 6.022], [-4.015, 5.667, 6.022], [-2.007, 7.089, 6.022], [4.015, 5.667, 6.022], [-10.037, 7.089, 6.022], [0.0, 5.667, 6.022], [-2.007, 1.422, 6.022], [0.005, 4.193, 7.975], [-8.044, 4.224, 7.982], [-8.017, 9.912, 8.049], [-4.011, 4.268, 8.029], [-2.013, 2.825, 8.018], [-2.011, 8.529, 8.032], [-6.041, 8.484, 8.051], [-10.006, 8.47, 8.094], [-0.038, 5.756, 9.814], [-8.019, 5.674, 9.932], [-4.042, 5.761, 9.98], [-1.969, 1.331, 9.929], [-7.986, 11.289, 10.101], [-2.021, 7.184, 10.083], [-6.072, 7.164, 10.129], [-10.006, 7.087, 10.166], [-2.103, 2.811, 11.872], [-0.261, 4.699, 11.998], [-7.988, 4.176, 11.96], [-4.152, 4.399, 12.027], [-8.08, 10.068, 12.252], [-1.876, 8.297, 12.36], [-9.396, 7.912, 12.488], [-6.358, 8.203, 12.481], [-2.208, 5.109, 13.388], [0.298, 6.728, 13.59], [-7.821, 6.217, 13.566], [0.719, 3.164, 13.74], [-4.686, 6.394, 13.558], [2.936, 5.806, 14.212], [-4.168, 8.943, 14.125], [-6.43, 10.787, 14.358], [-1.775, 2.655, 14.419], [-2.14, 7.354, 14.803], [-6.462, 8.075, 15.32], [-6.0, 4.557, 15.23], [-0.667, 4.926, 15.599], [-3.395, 3.933, 15.895], [-9.012, 7.025, 16.018], [0.502, 1.624, 15.888], [2.002, 3.945, 16.194], [-4.526, 9.954, 16.022], [1.251, 6.649, 16.215], [-4.298, 6.573, 16.265], [3.314, 5.821, 17.68], [-2.608, 8.692, 17.474], [-1.325, 2.902, 17.567], [-6.954, 5.976, 17.498], [-2.331, 5.977, 17.438], [-7.818, 8.871, 17.692], [1.209, 2.172, 18.037], [-4.493, 5.063, 18.074], [0.356, 5.118, 18.285], [-5.271, 8.195, 18.092], [-0.08, 7.921, 18.167], [-6.059, 10.869, 18.034], [-8.716, 7.064, 19.578], [-2.634, 4.226, 19.789], [2.615, 4.066, 19.735], [-3.173, 7.026, 19.73], [1.781, 6.999, 19.924], [-4.101, 9.972, 19.81], [-6.784, 9.097, 20.109], [-0.488, 6.447, 20.49], [-11.465, 6.172, 20.289], [-5.394, 3.523, 20.43], [-0.094, 3.192, 20.288], [-6.023, 6.142, 20.188]]}}], "notes_on_the_results": {"notes": ["in 1 of its 3 cells the two crystals have mixed, so the interface isn't abrupt: the barrier there is that of the mixed layer found, and not of the contact's own crystal and face, and the interface energy includes the heat of that reaction, as far as this thin cell and short search let it go", "the search could add or remove atoms at the chemical potentials given, as if from a reservoir, and the interface energy includes what that gained; had the two crystals been their only source, with pure elements left over or the alloy's proportions shifted, the same cells would give 0.92 J/m², or less if those elements reacted in turn"]}, "run_times": ["structure search with the learned potential PET-MAD, 8 runs (169 to 253 atoms): 568 to 1,448 s each on 16 vCPUs (AMD EPYC, Intel Xeon).", "r²SCAN relaxation in our DFT code, 3 runs (171 to 176 atoms): 678 to 2,305 s each on 16 vCPUs (AMD EPYC, Intel Xeon).", "r²SCAN single point in our DFT code (176 atoms): 714 s on 60 vCPUs (Intel Xeon).", "r²SCAN relaxation in our DFT code (253 atoms): 1,405 s on 60 vCPUs (AMD EPYC).", "r²SCAN single point in our DFT code, 2 runs (171 to 253 atoms): 96 to 323 s each on 60 vCPUs (AMD EPYC, Intel Xeon)."]}